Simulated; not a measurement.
{"formula": "Ba3Cu2Sn7", "space_group": "Cmmm", "property": "relaxed structure and formation energy", "method": {"name": "r²SCAN", "program": "dft", "known_error": "On alloys and other crystals with few anions or none in our tests, it missed measured formation enthalpies by 0.05 eV per atom and volumes by 1.5% on average. Its competing phases and elements may have used any of our builds. Put on one zero, their energies agreed within 0.13 meV per atom in nine of ten, but about one magnetic run in fifty ended in another state."}, "notes": ["A learned potential took the relaxation's first steps, and DFT finished it. No distortion of lower symmetry was looked for, except any that an order of spins or orbitals brings, so the crystal may be unstable against one.", "The values with spin–orbit coupling rest on a further run, with no atom moved. All the others leave it out.", "The hull is built from a list of measured and predicted phases of these elements, in the same method. Most of those were relaxed by a learned potential and then loosely by DFT, which in a few left the potential's cell as it was.", "In our tests the cohesive energies of 22 transition metals missed by 0.4 eV per atom on average, and a compound carries its elements' errors in proportion.", "The states at the Fermi level are averaged over about 0.1 eV.", "A label such as Ba1 counts that element's sites, in the structure's order.", "The formation energy is relative to bcc Ba, fcc Cu and grey Sn.", "Our list of phases has no other structure of this formula, so none was compared.", "r²SCAN puts grey tin, the reference for Sn, about 0.1 eV per atom too far below white tin, the metal (against the real difference in Mehl et al., arXiv:2010.07168). So a metal's formation energy can be about 0.1 eV too high for each Sn atom, as our fit to measured intermetallics also finds, with a wide scatter. That changes its energy above the hull only where elemental Sn is a competing phase."], "values": {"formation_energy_eV_per_atom": -0.434, "energy_above_hull_meV_per_atom": 89, "cohesive_energy_eV_per_atom": 3.49, "band_gap_eV": 0.0, "states_at_fermi_level_per_eV_per_atom": 0.4, "unenhanced_sommerfeld_coefficient_mJ_per_K2_per_mol_of_atoms": 0.95, "density_g_per_cm3": 6.66, "volume_Å3_per_atom": 28.49, "magnetic_order": "none", "formation_energy_with_spin_orbit_eV_per_atom": -0.436, "band_gap_with_spin_orbit_eV": 0.0, "states_at_fermi_level_with_spin_orbit_per_eV_per_atom": 0.41, "dimensions_of_bonding": 3, "is_polar": false, "nearest_neighbours_Å": {"Cu–Sn": 2.65, "Ba–Sn": 3.43}, "neighbours": {"Ba1": "12 Sn (4 at 3.43, 4 at 3.50 and 4 at 3.53 Å)", "Ba2": "10 Sn at 3.60 to 3.74 Å and 4 Cu at 3.76 Å", "Cu": "5 Sn (1 at 2.65, 2 at 2.67 and 2 at 2.76 Å) and 5 Ba (4 at 3.76 and 1 at 3.77 Å)", "Sn1": "4 Ba at 3.43 Å and 8 Sn (4 at 3.47 and 4 at 3.56 Å) [cuboctahedron]", "Sn2": "1 Cu at 2.65 Å, 2 Sn at 2.93 Å and 6 Ba (4 at 3.60 and 2 at 3.74 Å)", "Sn3 and Sn4": "2 Cu at 2.67 to 2.76 Å (126° apart), 6 Sn at 3.43 to 3.56 Å and 4 Ba at 3.50 to 3.69 Å"}, "lowest_mixture_of_other_formulas": [{"formula": "BaSn2", "space_group": "P-3m1", "share_of_atoms": 0.536, "formation_energy_eV_per_atom": -0.696, "structure_is_from": "the Materials Project"}, {"formula": "BaCuSn3", "space_group": "I4mm", "share_of_atoms": 0.298, "formation_energy_eV_per_atom": -0.422, "structure_is_by_analogy": true}, {"formula": "BaCu9Sn4", "space_group": "I4/mcm", "share_of_atoms": 0.167, "formation_energy_eV_per_atom": -0.153, "structure_is_from": "the Materials Project"}], "energy_above_that_mixture_meV_per_atom": 89}, "structure": {"cell": {"a": 4.77, "b": 29.089, "c": 4.927}, "sites": [["Ba", "2a", 0, 0, 0], ["Ba", "4j", 0, 0.3174, 0.5], ["Cu", "4i", 0, 0.1296, 0], ["Sn", "2c", 0.5, 0, 0.5], ["Sn", "4i", 0, 0.2208, 0], ["Sn", "4i", 0, 0.4118, 0], ["Sn", "4j", 0, 0.0867, 0.5]], "relaxed_in": "r²SCAN", "before_relaxation": {"source": "a calculated one from the Alexandria database", "space_group": "Cmmm", "cell": {"a": 4.807, "b": 29.346, "c": 4.976}, "sites": [["Ba", "2a", 0, 0, 0], ["Ba", "4j", 0, 0.3178, 0.5], ["Cu", "4i", 0, 0.1303, 0], ["Sn", "2c", 0.5, 0, 0.5], ["Sn", "4i", 0, 0.221, 0], ["Sn", "4i", 0, 0.4119, 0], ["Sn", "4j", 0, 0.0872, 0.5]]}}, "notes_on_the_results": {"notes": ["No moments survive from a start with parallel spins."]}, "run_times": {"relaxation_and_ground_state": ["The learned potential PET-MAD, first guess at the structure, which DFT may not use (12 atoms): 10 s on 4 vCPUs (AMD EPYC).", "r²SCAN single point, 3 runs (12 atoms): from 17 s (100 k-points, light settings) to 29 s (100 k-points, spin-polarised, light settings) on 4 vCPUs (Intel Xeon), summing to 66 s.", "r²SCAN single point (12 atoms, 384 k-points): 17 s on 16 vCPUs (Intel Xeon).", "r²SCAN relaxation, 2 runs (12 atoms): 17 s (120 k-points, 5 steps) and 29 s (384 k-points, 4 steps) on 16 vCPUs (Intel Xeon).", "r²SCAN single point with band energies (12 atoms, 160 k-points, bands at 150 k-points): 25 s on 16 vCPUs (Intel Xeon).", "r²SCAN single point with density of states (12 atoms, 72 k-points, 576-point k-mesh for the density of states): 20 s on 16 vCPUs (Intel Xeon).", "r²SCAN+SOC single point with density of states (12 atoms, 72 k-points, 576-point k-mesh for the density of states): 51 s on 16 vCPUs (Intel Xeon).", "Together these used 47 vCPU-minutes."]}}